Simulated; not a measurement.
{"formula": "K2Ni3Te4", "space_group": "Fmmm", "property": "Bader charges", "method": {"name": "r²SCAN+rVV10, with Bader's analysis of the density", "program": "our DFT code", "known_error": "In our tests on over 100 crystals, our DFT code's and VASP's mean charges of an element differed by 0.01 e in the median, and by about 0.3 e at most, in perchlorates, where our DFT code's match a calculation with all the electrons."}, "notes": ["Sites are numbered by element in the order of the structure's list, and are given only where an element's atoms differ by 0.05 e or more.", "A Bader charge is not an oxidation state: in a salt it's usually smaller, and in an alloy it also counts how the atoms share the space.", "Our own script averages the atoms' charges, and gives any maximum of the density on a bond between two like atoms of a non-metal or metalloid to those atoms.", "The values leave out spin–orbit coupling.", "The remaining notes are on the crystal's structure and ground state.", "Without spin–orbit coupling, a narrow gap in r²SCAN+rVV10 of a compound of Sb, Te, Hg or Tl can be too wide as well as too narrow."], "values": {"mean_charges_e": {"K": 0.8, "Ni": 0.03, "Te": -0.42}, "charges_of_unlike_sites_e": {"Ni1": -0.01, "Ni2": 0.04}, "mean_basin_volumes_Å3": {"K": 22.4, "Ni": 16.9, "Te": 36.7}}, "structure": {"cell": {"a": 6.317, "b": 11.366, "c": 13.495}, "sites": [["K", "8i", 0, 0, 0.3608], ["Ni", "4a", 0, 0, 0], ["Ni", "8e", 0.25, 0.25, 0], ["Te", "16m", 0, 0.1629, 0.1229]], "relaxed_in": "r²SCAN+rVV10", "starting_structure": "a calculated one from the Alexandria database"}, "ground_state": {"method": "r²SCAN+rVV10", "program": "our DFT code", "energy_above_hull_meV_per_atom": 51, "magnetic_order": "none"}, "run_times": {"this_property": ["Our DFT code, r²SCAN+rVV10 single point with Bader charges (9 atoms, 192 k-points): 53 s on 4 vCPUs (Intel Xeon)."]}}